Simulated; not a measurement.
{"formula": "RbErSnTe3", "space_group": "P2_1/m", "property": "effective masses", "method": {"name": "r²SCAN+rVV10 without spin–orbit coupling or phonons, as the bare bands' conductivity masses, averaged over each edge's carriers at 300 K", "program": "Our DFT code and BoltzTraP2 26.3.1", "known_error": "We have no test with 4f electrons in the core, and in our tests against HSE06 with spin–orbit coupling, r²SCAN's mean masses were 8% off for the electrons of 12 semiconductors and 13% off for the holes of nine, which were mostly too light."}, "notes": ["A carrier's mass is the harmonic mean over directions.", "The distance to the next band is the least at one k-point, among the states within 0.1 eV of the edge.", "Spin–orbit coupling on its heavy atoms can change the masses markedly.", "Real 4f levels, which are left out, can lie within the gap, and then take the place of a band edge.", "Coordinates of k are in the reciprocal axes of the conventional cell.", "The remaining notes are on the crystal's structure and ground state.", "Er is calculated as trivalent, with its 4f electrons held in the core, so their moment and levels are left out. Its PAW file is pslibrary's, regenerated with an added f projector that was set by agreement with VASP.", "Without spin–orbit coupling, a narrow gap in r²SCAN+rVV10 of a compound of Sb, Te, Hg or Tl can be too wide as well as too narrow.", "The ground state's values with spin–orbit coupling are our DFT code's without it, plus the changes that VASP finds in r²SCAN, since our DFT code can't add it with our PAW files that hold 4f electrons in the core."], "values": {"electron_mass_mₑ": 0.36, "electron_masses_by_direction_mₑ": {"along b": 0.14, "at 3° from a": 1.0, "at 3° from the normal to the ab plane": 5.0}, "electron_density_of_states_mass_mₑ": 1.0, "effective_density_of_conduction_states_at_300_K_per_cm3": 2.7e+19, "conduction_bottom_at": "near k = (0.08, 0, 0.2)", "distance_to_the_next_conduction_band_eV": 0.38, "hole_mass_mₑ": 1.1, "hole_masses_by_direction_mₑ": {"along b": 0.7, "at 2° from [101]": 0.88, "at 15° from [10−1]": 8.6}, "hole_density_of_states_mass_mₑ": 2.4, "effective_density_of_valence_states_at_300_K_per_cm3": 9.2e+19, "valence_top_at": "near k = (0.48, 0.08, −0.45)", "distance_to_the_next_valence_band_eV": 0.33}, "structure": {"cell": {"a": 9.378, "b": 4.377, "c": 11.643, "beta": 109.35}, "sites": [["Rb", "2e", 0.2201, 0.25, 0.2687], ["Er", "2e", 0.6316, 0.25, 0.1564], ["Sn", "2e", 0.1291, 0.25, 0.5533], ["Te", "2e", 0.1226, 0.25, 0.795], ["Te", "2e", 0.6045, 0.25, 0.8914], ["Te", "2e", 0.6506, 0.25, 0.4276]], "relaxed_in": "r²SCAN+rVV10", "starting_structure": "a calculated one from the Alexandria database"}, "ground_state": {"method": "r²SCAN+rVV10", "program": "our DFT code", "energy_above_hull_meV_per_atom": 20, "magnetic_order_without_4f_moments": "none"}, "run_times": {"this_property": ["Our DFT code, r²SCAN+rVV10 single point with band energies, 6 runs (12 atoms, 24 k-points): from 7 s (bands at 39 k-points) to 67 s (bands at 320 k-points) on 16 vCPUs, summing to 3.1 min.", "Our DFT code, r²SCAN+rVV10 single point with band energies (12 atoms, 24 k-points, bands at 2 k-points): 19 s on 4 vCPUs (Intel Xeon).", "BoltzTraP2, band interpolation and Boltzmann transport (12 atoms, 5 bands, 641 irreducible k-points): 14 s on 4 vCPUs (AMD EPYC).", "Together these used 51 vCPU-minutes."]}}